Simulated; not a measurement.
{"formula": "Ba2CeUO6", "space_group": "C2/m", "property": "refractive index and optical absorption", "method": {"name": "r²SCAN+U by independent particles, moved to HSE06's gap, without excitons, local fields, phonons or spin–orbit coupling", "program": "dft", "known_error": "We have no test on magnets, and in our tests on 54 other crystals with direct gaps over 1.2 eV, it missed the refractive index measured below the gap by 3% on average."}, "notes": ["Spin–orbit coupling, which is left out, splits a partly filled f shell, and may change the gap and this spectrum markedly.", "The onsets share the error of HSE06's gap. We have no test on such magnets, and in our tests on four magnetic dioxides of actinides HSE06 missed the measured gap by 0.3 eV on average.", "Coordinates of k are in the reciprocal axes of the conventional cell.", "The remaining notes are on the crystal's structure and ground state.", "The ground state's moments on uranium are the spins alone, without the orbital moments that spin–orbit coupling brings. The real moments on uranium, and their order, may be quite different, or they may vanish.", "In our tests on UO₂, CeO₂ and CeF₃, the gap in r²SCAN+U was about 1 to 3 eV too narrow (against the measured gaps in Chen and Kaltsoyannis, J. Phys. Chem. C 126, 11426, 2022; Lukens et al., Chemical Science, 2023; and Itoh et al., Journal of Luminescence, 2009).", "With spin–orbit coupling a gap in r²SCAN+U is usually too narrow, so it needn't be nearer the real one than the gap without.", "r²SCAN+U can choose the wrong magnetic order, or give one to a crystal that really has none."], "caution": "Some of these results are doubtful; see the notes after them.", "structure": {"cell": {"a": 10.81, "b": 6.254, "c": 6.317, "beta": 125.32}, "sites": [["Ba", "4i", 0.2489, 0, 0.7374], ["Ce", "2a", 0, 0, 0], ["U", "2d", 0, 0.5, 0.5], ["O", "4i", 0.2639, 0, 0.1745], ["O", "8j", 0.0508, 0.2596, 0.3144]], "relaxed_in": "r²SCAN+U (U = 1 eV on Ce and 1 eV on uranium)", "starting_structure": "a guess, made by putting other elements into another crystal's structure, and relaxing or resizing it with learned potentials"}, "values": {"refractive_index_at_long_wavelengths": 1.96, "electronic_permittivity": 3.84, "refractive_index_at_589_nm": 1.99, "refractive_index_at_589_nm_by_polarisation": {"along b": 1.98, "nearly perpendicular to the bc plane": 1.99, "at 6° from c": 2.01}, "birefringence_at_long_wavelengths": 0.023, "birefringence_at_589_nm": 0.024, "abbe_number": 37, "onset_of_direct_absorption_at_1_per_μm_eV": 3.57, "onset_above_band_gap_eV": 0.85, "onset_of_direct_absorption_at_10_per_μm_eV": 6.24, "direct_absorption_at_589_nm_per_μm": 0, "efficiency_of_an_ideal_solar_cell_0.5_μm_thick_by_direct_absorption_percent": 1.7}, "ground_state": {"method": "r²SCAN+U", "program": "dft", "energy_above_hull_meV_per_atom": 0, "magnetic_order": "ferrimagnetic"}, "notes_on_the_results": {"notes": ["Every transition is moved up by 1.73 eV, which makes the least direct gap 2.95 eV, as in HSE06. The band gap in HSE06 is 2.72 eV, and without a phonon or the flip of a spin nothing is absorbed between the two.", "The transition across r²SCAN+U's least direct gap, at the zone-boundary point k = (0, 0, 0.5), is forbidden or nearly so: its Kane energy 2|p|²/m is under 0.01 eV. No transition at that point up to 3.0 eV higher has a mean Kane energy of 1 eV.", "Direct absorption that is under 1 per μm, but can still matter in a thick piece, begins at the least direct gap of 2.95 eV.", "Some polarisation reaches 1 per μm at 3.00 eV, but from 3.17 to 3.56 eV none does, and only at 3.58 eV do they all. The first polarisation lies at 22° from c and the last at 14° from c, 36° apart. In between, the strongest absorption falls back to 0.04 per μm, at 3.33 eV.", "Up to 10 eV, the mean ε₂, smoothed by 0.1 eV, has peaks of 0.27 at 5.0 eV, 3.9 at 6.7 eV and 6.9 at 8.8 eV.", "Sunlight (AM1.5G) offers 3.8 mA/cm² above the band gap of 2.72 eV, of which a film 500 nm thick on a mirror, with no reflection at its front, absorbs 0.8 by direct transitions. With only the radiative loss of a perfect absorber with that gap, a film's efficiency would be 1.7%. That is as uncertain as the absorption near the edge.", "The shift exceeds the gap that it corrects, so the strength of the absorption near the edge is uncertain. Where that absorption is strong, the index is uncertain too, even at long wavelengths. In a magnet one shift for all transitions is crude, and those within an ion's own shell, which colour many such crystals, are missing. With uranium, spin–orbit coupling could lower the edge by anything from almost nothing to about 1.2 eV, and no value from this spectrum is corrected for that. If p, d or f levels of uranium form a band edge, spin–orbit coupling mixes them, which can brighten a weak or forbidden transition, though not one that parity forbids, and can shrink the spread between polarisations. r²SCAN+U misplaces the f levels of Ce and uranium, so the transitions from or to them are unreliable.", "A weaker band lies below the main absorption, and the onset at 1 per μm may be either's.", "The remaining notes are on the crystal's structure and ground state.", "The crystal's relaxation began in space group P-1 with 10 atoms in the primitive cell, and ended within 0.03 Å of the higher symmetry of space group C2/m."]}, "run_times": {"this_property": ["HSE06 single point with band energies, 2 runs (10 atoms, 60 k-points, bands at 7 k-points, spin-polarised): 5.4 to 5.7 min each on 16 vCPUs (AMD EPYC).", "PBEsol+U single point, 2 runs (10 atoms, 3×3×3 k-mesh, spin-polarised): 30 to 39 s each on 4 vCPUs (Intel Xeon).", "PBEsol+U search for the lowest filling of the orbitals (10 atoms, 3×3×3 k-mesh, spin-polarised, light settings): 70 s on 4 vCPUs (Intel Xeon).", "r²SCAN+U single point with independent-particle optics, 2 runs (10 atoms, 6×6×6 k-mesh, spin-polarised): 56 s (1 k-point for the optics, 49 empty bands) and 15 min (70 empty bands, k·p interpolation between the k-points) on 16 vCPUs.", "Together these used 7.3 vCPU-hours."]}}